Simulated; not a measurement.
{"property": "hyperfine couplings of a paramagnetic defect, as ESR and ENDOR would see them", "host": "wurtzite GaN", "formula": "GaN", "defect": "Li on a site of Ga next to an interstitial Li", "symbol": "Li_Ga–Li_i", "charge": 0, "spin_S": "1/2", "method": "Every coupling is calculated by DFT, and not measured, in the plane-wave PAW program VASP 6.6.1 (a patched build), with the tensors as in Szász, Hornos, Marsman and Gali (Phys. Rev. B 88, 075202). Each is under its method's name: the screened hybrid HSE06; DD-PBE0, an unscreened hybrid with a share of 1/ε∞ = 0.184 of exact exchange (with ε∞ from r²SCAN in our DFT code); the meta-GGA r²SCAN; or the GGA PBEsol. With less exact exchange a trapped carrier tends to spread further. The cell has 156 sites, on r²SCAN's lattice from our DFT code, with the Γ point alone, a cutoff of 435 eV and the PAW files Ga_d_GW, Li_sv_GW and N. The starting structure and the spin came from an earlier search over sites, shapes and spins, in r²SCAN and HSE06 in our DFT code. HSE06 relaxed it at that spin, aiming at forces under 0.05 eV/Å. Each method was then made self-consistent at that one structure and spin, from HSE06's orbitals. To show the one k-point's error, which is probably smaller in the hybrids, PBEsol was also run on a 2×2×2 Monkhorst–Pack mesh. The contact term includes VASP's perturbative term for the core's polarisation at N, which VASP finds with a GGA's potential in every method. It leaves out the frozen core's polarisation at Ga. The calculation is scalar-relativistic, with no spin–orbit coupling, and so has no g shift and no orbital term. It has no vibrations either. Nuclear spins, moments and abundances are from EasySpin's table, after Stone (IAEA INDC(NDS)-0658 and 0650).", "lab_check": "For nuclei other than transition-metal guests' own, the method passed its check against 73 measured couplings of 45 centres: HSE06's median error in a coupling's size was 7%, with 65 within 30%. DD-PBE0's was 7%, r²SCAN's 10% and PBEsol's 19%. HSE06's median error in 16 measured quadrupole couplings' sizes was 8%, and 58 of 71 centres had the point group of their source's model. Signs weren't checked, and many of the measured values were read from abstracts or from others' tables. Another 8 measured centres have no finished calculation.", "known_error": "In tests in HSE06 on a few centres, the largest coupling of the atom with the most spin changed by up to 7% in a cell twice as large (5 centres, in SiC, AlN, Si₃N₄ and HfO₂), by up to 3% with a higher cutoff and finer grids (9 centres), and by under 1% when relaxed further (10). In the first two of those tests, weaker couplings changed by up to 11% and 6%. All of those were at the Γ point. For five more centres in smaller cells of InGaZnO₄, In₂O₃ and ZnO, three of them at a mean-value point, the higher cutoff and finer grids changed none by over 4%. In narrower gaps the spin reaches further, and the errors are larger: for Se⁺ in Si, in PBEsol, 512 sites on a mesh changed the nearest Si's coupling by about 20%, and a weaker one by over a factor of two. Each PAW file was tested on a few small radicals or free ions, against all-electron X2C in PySCF in the same functional, with the coupling's operator by our own code. Each isotope below has VASP's error in a for the worst test with s-like spin, and for the worst with pure p or d spin, whose a comes from polarisation alone, where there was such a test. Those errors are percentages of the all-electron HSE06 value, and a positive one lies on the side away from zero. With p or d spin, much of r²SCAN's and PBEsol's difference from HSE06 in a is this error in the core's treatment, so b and the atoms' spins compare the functionals more fairly. The field gradients weren't tested in that way. Quadrupole couplings of B, Zn, Ga, Ge and In may be somewhat off. Searching 61 defects again, with three times the random moves, found a lower state at 7 of their 183 stable charges (4%).", "definitions": "Couplings are for H = S·A·I, with the state's whole spin S, and include the sign of the isotope's magnetic moment. The isotropic part a is the contact term. The axial part b is half of the dipolar principal value of largest size, so an axial tensor has a + 2b along its axis and a − b across it. At g = 2, 28.0 MHz splits a line by 1 mT. Vzz is the electric field gradient's principal value of largest size, and η is |Vxx − Vyy|/|Vzz|. In the methods other than HSE06, b and Vzz are from the principal values whose axes lie nearest to HSE06's. An atom's spin is the net spin, in electrons, of all the space that is nearer to it than to any other atom, so a vacancy's is shared among its neighbours. The parts by angular momentum are those within its PAW sphere, which misses much of a diffuse orbital and can take in some of a neighbour's. Places are in Å from the defect's middle. They and the axes are in the Cartesian frame of the primitive cell below. A small v is a vacancy.", "notes": ["The quadrupole coupling of Li may be somewhat too large. "], "structure_in_HSE06": {"in_words": "One Li lies 0.90 Å from a 4-fold site of Ga, with 4 N at 1.85 to 2.29 Å, 1 Li at 2.03 Å and 3 Ga at 2.47 to 2.58 Å. One Li lies between the sites, with 3 N at 1.96 to 2.05 Å, 1 Li at 2.03 Å and 4 Ga at 2.43 to 2.62 Å. Those two atoms are 2.03 Å apart.", "atoms_as_element_x_y_z_spin": ["Li -0.58 0.33 -0.77 0.00", "Li 0.58 -0.33 0.77 0.03", "N -2.17 1.25 -0.58 0.04", "N -0.44 0.25 2.34 0.75", "N 1.20 1.15 -0.50 0.01", "N -0.39 -1.62 -0.50 0.01", "N -0.46 0.26 -3.05 0.00", "Ga 1.16 -2.59 0.06 0.00", "Ga 2.82 0.29 0.06 0.00", "Ga -2.11 1.22 -2.49 0.00", "N 2.73 0.25 2.05 0.00", "N 1.14 -2.49 2.05 0.00", "Ga -0.43 -1.61 -2.45 0.00", "Ga 1.18 1.18 -2.45 0.00", "Ga 1.22 1.25 2.76 0.00", "Ga -0.47 -1.68 2.76 0.00"]}, "spin_on_all_atoms_by_element": {"HSE06": {"Ga": -0.02, "Li": 0.03, "N": 0.99}, "DD-PBE0": {"Ga": -0.02, "Li": 0.03, "N": 0.99}, "r²SCAN": {"Ga": -0.03, "Li": 0.02, "N": 1.0}, "PBEsol": {"Ga": 0.0, "Li": 0.02, "N": 0.98}, "PBEsol on the mesh": {"Ga": 0.01, "Li": 0.02, "N": 0.97}}, "isotopes": {"⁷Li": {"I": "3/2", "γ/2π_MHz/T": 16.548, "Q_barn": -0.04, "natural_abundance_percent": 92.41, "tests_on_radicals": {"with s-like spin": {"all_electron_a_in_HSE06_MHz": 385, "VASP's_error_percent": {"HSE06": -5, "r²SCAN": -7, "PBEsol": -4}}}}, "¹⁴N": {"I": "1", "γ/2π_MHz/T": 3.078, "Q_barn": 0.02044, "natural_abundance_percent": 99.632, "tests_on_radicals": {"with s-like spin": {"all_electron_a_in_HSE06_MHz": 127, "VASP's_error_percent": {"HSE06": 2, "r²SCAN": 13, "PBEsol": 5}}, "with pure p spin": {"all_electron_a_in_HSE06_MHz": 26.2, "VASP's_error_percent": {"HSE06": 6, "r²SCAN": 67, "PBEsol": 22}}, "VASP's_error_in_b_in_HSE06_percent": 3}}, "⁶⁹Ga": {"I": "3/2", "γ/2π_MHz/T": 10.248, "Q_barn": 0.171, "natural_abundance_percent": 60.108, "tests_on_radicals": {"with s-like spin": {"all_electron_a_in_HSE06_MHz": 1783, "VASP's_error_percent": {"HSE06": -1, "r²SCAN": -3, "PBEsol": 0}}, "with pure p spin": {"all_electron_a_in_HSE06_MHz": -310, "VASP's_error_percent": {"HSE06": 22, "r²SCAN": 31, "PBEsol": 5}}, "VASP's_error_in_b_in_HSE06_percent": -2}}}, "about_the_shells": "No symmetry was imposed on the runs. The approximate point group has those of the crystal's operations that keep the nearby atoms within 0.07 Å (0.2 Å in a flexible network, if its bonds match), and the main spins and their couplings within 15%, in HSE06 or on a mesh if one was run. Spins and tensors are averaged over it, since the supercell and its k-point often have less symmetry than the defect. Where they split like nuclei by more than that, the group found is too low. A shell is the nuclei of one element that lie about as far from the defect's middle and whose principal values match within about 5% of the largest, by symmetry or by chance. Its values are their mean, and its place, neighbours and axis are those of one of them. Only the defect's own atoms, those with the most spin and the most strongly coupled are given, and none that lies nearly as close to the defect's image in the next cell. The values are for one frozen structure, whose spin can be gathered on fewer atoms than ESR finds. A real centre that hops or tunnels between like distortions shows their average, and one on another of the host's sites may differ.", "approximate_point_group": "Cs", "shells": [{"nucleus": "⁷Li", "count": 1, "role": "the defect's own", "place_Å": "0.58 -0.33 0.77", "from_the_nearest_atom_with_the_most_spin_Å": 1.96, "neighbours": "3 N at 1.96 to 2.05 Å, 1 Li at 2.03 Å and 4 Ga at 2.43 to 2.62 Å", "spin_on_each_atom": {"HSE06": 0.029, "DD-PBE0": 0.026, "r²SCAN": 0.022, "PBEsol": 0.017, "PBEsol on the mesh": 0.019}, "spin_in_its_sphere_in_HSE06": {"s": 0.001, "p": 0.004}, "isotropic_a_MHz": {"HSE06": 10.6, "DD-PBE0": 8.65, "PBEsol": 2.95, "PBEsol on the mesh": 4.1}, "axial_b_MHz": {"HSE06": 4.16, "DD-PBE0": 3.89, "r²SCAN": 3.39, "PBEsol": 2.43, "PBEsol on the mesh": 2.65}, "principal_values_in_HSE06_MHz": [19.0, 6.56, 6.4], "axis_of_b_in_HSE06": "-0.60 0.35 0.72", "quadrupole_coupling_eQVzz/h_MHz": {"HSE06": -0.27, "DD-PBE0": -0.26, "r²SCAN": -0.28, "PBEsol": -0.25, "PBEsol on the mesh": -0.25}, "η_in_HSE06": 0.14}, {"nucleus": "⁷Li", "count": 1, "role": "the defect's own", "place_Å": "-0.58 0.33 -0.77", "from_the_nearest_atom_with_the_most_spin_Å": 3.11, "neighbours": "4 N at 1.85 to 2.29 Å, 1 Li at 2.03 Å and 3 Ga at 2.47 to 2.58 Å", "spin_on_each_atom": {"HSE06": -0.001, "DD-PBE0": -0.001, "r²SCAN": 0.0, "PBEsol": 0.004, "PBEsol on the mesh": 0.005}, "isotropic_a_MHz": {"HSE06": 1.97, "DD-PBE0": 3.54, "PBEsol": 7.71, "PBEsol on the mesh": 8.98}, "axial_b_MHz": {"HSE06": 0.77, "DD-PBE0": 0.65, "r²SCAN": 0.49, "PBEsol": 0.13, "PBEsol on the mesh": 0.12}, "principal_values_in_HSE06_MHz": [3.51, 1.52, 0.88], "axis_of_b_in_HSE06": "0.06 -0.03 1.00", "quadrupole_coupling_eQVzz/h_MHz": {"HSE06": -0.41, "DD-PBE0": -0.41, "r²SCAN": -0.4, "PBEsol": -0.38, "PBEsol on the mesh": -0.37}, "η_in_HSE06": 0.52}, {"nucleus": "¹⁴N", "count": 1, "role": "the one with the most spin in HSE06", "place_Å": "-0.44 0.25 2.34", "neighbours": "3 Ga at 1.94 to 1.97 Å and 1 Li at 1.96 Å", "spin_on_each_atom": {"HSE06": 0.748, "DD-PBE0": 0.698, "r²SCAN": 0.623, "PBEsol": 0.435, "PBEsol on the mesh": 0.476}, "spin_in_its_sphere_in_HSE06": {"s": 0.019, "p": 0.501}, "isotropic_a_MHz": {"HSE06": 26.1, "DD-PBE0": 23.0, "r²SCAN": 41.7, "PBEsol": 12.6, "PBEsol on the mesh": 13.8}, "core's_part_of_a_in_HSE06_MHz": -35.8, "axial_b_MHz": {"HSE06": 35.4, "DD-PBE0": 33.3, "r²SCAN": 30.2, "PBEsol": 20.4, "PBEsol on the mesh": 22.3}, "principal_values_in_HSE06_MHz": [96.9, -9.31, -9.16], "axis_of_b_in_HSE06": "0.11 -0.06 0.99", "quadrupole_coupling_eQVzz/h_MHz": {"HSE06": 4.16, "DD-PBE0": 3.74, "r²SCAN": 3.02, "PBEsol": 1.4, "PBEsol on the mesh": 1.72}, "η_in_HSE06": 0.06}, {"nucleus": "⁶⁹Ga", "count": 2, "place_Å": "1.22 1.25 2.76", "from_the_nearest_atom_with_the_most_spin_Å": 1.97, "neighbours": "4 N at 1.91 to 1.97 Å and 1 Li at 2.62 Å", "spin_on_each_atom": {"HSE06": -0.005, "DD-PBE0": -0.004, "r²SCAN": -0.005, "PBEsol": 0.0, "PBEsol on the mesh": 0.0}, "spin_in_its_sphere_in_HSE06": {"s": -0.005, "p": -0.008, "d": 0.009}, "isotropic_a_MHz": {"HSE06": -93.3, "DD-PBE0": -88.4, "r²SCAN": -89.0, "PBEsol": -57.2, "PBEsol on the mesh": -60.1}, "axial_b_MHz": {"HSE06": 1.84, "DD-PBE0": 2.06, "r²SCAN": 1.87, "PBEsol": 2.05, "PBEsol on the mesh": 2.11}, "principal_values_in_HSE06_MHz": [-95.7, -94.5, -89.6], "axis_of_b_in_HSE06": "0.66 0.53 0.54", "quadrupole_coupling_eQVzz/h_MHz": {"HSE06": 21.4, "DD-PBE0": 20.3, "r²SCAN": 18.0, "PBEsol": 14.2, "PBEsol on the mesh": 15.2}, "η_in_HSE06": 0.4}, {"nucleus": "⁶⁹Ga", "count": 1, "place_Å": "-2.09 1.20 2.72", "from_the_nearest_atom_with_the_most_spin_Å": 1.94, "neighbours": "4 N at 1.93 to 1.96 Å", "spin_on_each_atom": {"HSE06": -0.008, "DD-PBE0": -0.007, "r²SCAN": -0.009, "PBEsol": -0.003, "PBEsol on the mesh": -0.004}, "spin_in_its_sphere_in_HSE06": {"s": -0.005, "p": -0.012, "d": 0.007}, "isotropic_a_MHz": {"HSE06": -87.1, "DD-PBE0": -82.5, "r²SCAN": -83.8, "PBEsol": -58.7, "PBEsol on the mesh": -61.0}, "axial_b_MHz": {"HSE06": -1.48, "DD-PBE0": -1.43, "r²SCAN": -1.94, "PBEsol": -1.43, "PBEsol on the mesh": -1.43}, "principal_values_in_HSE06_MHz": [-90.0, -86.3, -84.8], "axis_of_b_in_HSE06": "0.86 -0.50 0.11", "quadrupole_coupling_eQVzz/h_MHz": {"HSE06": 16.0, "DD-PBE0": 15.3, "r²SCAN": 14.0, "PBEsol": 12.1, "PBEsol on the mesh": 12.4}, "η_in_HSE06": 0.22}, {"nucleus": "⁶⁹Ga", "count": 2, "place_Å": "2.75 0.25 5.31", "from_the_nearest_atom_with_the_most_spin_Å": 4.36, "neighbours": "4 N at 1.94 to 1.95 Å", "spin_on_each_atom": {"HSE06": 0.001, "DD-PBE0": 0.001, "r²SCAN": 0.001, "PBEsol": 0.001, "PBEsol on the mesh": 0.001}, "spin_in_its_sphere_in_HSE06": {"s": -0.001, "p": 0.001, "d": 0.001}, "isotropic_a_MHz": {"r²SCAN": -14.8, "PBEsol": -11.9, "PBEsol on the mesh": -9.07}, "axial_b_MHz": {"HSE06": 1.01, "DD-PBE0": 1.12, "r²SCAN": 1.12, "PBEsol": 1.23, "PBEsol on the mesh": 1.14}, "principal_values_in_HSE06_MHz": [-11.5, -11.2, -8.31], "axis_of_b_in_HSE06": "0.76 -0.61 0.21", "quadrupole_coupling_eQVzz/h_MHz": {"HSE06": 3.52, "DD-PBE0": 3.47, "r²SCAN": 3.17, "PBEsol": 2.68, "PBEsol on the mesh": 2.76}, "η_in_HSE06": 0.39}, {"nucleus": "¹⁴N", "count": 2, "place_Å": "1.15 1.18 4.69", "from_the_nearest_atom_with_the_most_spin_Å": 2.98, "neighbours": "4 Ga at 1.93 to 1.95 Å", "spin_on_each_atom": {"HSE06": 0.055, "DD-PBE0": 0.058, "r²SCAN": 0.059, "PBEsol": 0.054, "PBEsol on the mesh": 0.055}, "spin_in_its_sphere_in_HSE06": {"s": 0.002, "p": 0.042}, "isotropic_a_MHz": {"HSE06": 3.74, "DD-PBE0": 3.12, "r²SCAN": 4.32, "PBEsol": 2.12, "PBEsol on the mesh": 2.44}, "core's_part_of_a_in_HSE06_MHz": -3.08, "axial_b_MHz": {"HSE06": 3.15, "DD-PBE0": 3.29, "r²SCAN": 3.34, "PBEsol": 2.91, "PBEsol on the mesh": 2.88}, "principal_values_in_HSE06_MHz": [10.0, 0.61, 0.56], "axis_of_b_in_HSE06": "0.42 0.23 0.88", "quadrupole_coupling_eQVzz/h_MHz": {"HSE06": 0.38, "DD-PBE0": 0.39, "r²SCAN": 0.37, "PBEsol": 0.32, "PBEsol on the mesh": 0.31}, "η_in_HSE06": 0.39}, {"nucleus": "⁶⁹Ga", "count": 2, "place_Å": "1.15 3.03 5.32", "from_the_nearest_atom_with_the_most_spin_Å": 4.37, "neighbours": "4 N at 1.94 to 1.95 Å", "spin_on_each_atom": {"HSE06": 0.001, "DD-PBE0": 0.001, "r²SCAN": 0.001, "PBEsol": 0.001, "PBEsol on the mesh": 0.001}, "spin_in_its_sphere_in_HSE06": {"d": 0.001}, "isotropic_a_MHz": {"HSE06": -8.65, "DD-PBE0": -9.13, "r²SCAN": -11.9, "PBEsol": -8.68, "PBEsol on the mesh": -8.43}, "axial_b_MHz": {"HSE06": 0.95, "DD-PBE0": 0.98, "r²SCAN": 0.86, "PBEsol": 0.74, "PBEsol on the mesh": 1.02}, "principal_values_in_HSE06_MHz": [-9.77, -9.43, -6.75], "axis_of_b_in_HSE06": "-0.10 0.96 0.26", "quadrupole_coupling_eQVzz/h_MHz": {"HSE06": 4.06, "DD-PBE0": 3.97, "r²SCAN": 3.62, "PBEsol": 2.97, "PBEsol on the mesh": 3.22}, "η_in_HSE06": 0.32}], "agreement_between_methods": {"about": "Each is against HSE06. The overlap is 1 − Σ|s − s′|/Σ(|s| + |s′|) over all atoms, and is 1 where their spins are the same. The counts and the mean are over the shells above that have a principal value of 5 MHz or more in HSE06, and the mean is of the changes' sizes, in the principal value whose axis lies nearest to that of HSE06's largest.", "DD-PBE0": {"overlap_of_the_atoms'_spins": 0.95, "shells_with_the_same_sign_of_a": "7 of 7", "same_strongest_shell": false, "mean_change_in_the_largest_principal_value_percent": 7}, "r²SCAN": {"overlap_of_the_atoms'_spins": 0.87, "shells_with_the_same_sign_of_a": "6 of 6", "same_strongest_shell": true, "mean_change_in_the_largest_principal_value_percent": 16}, "PBEsol": {"overlap_of_the_atoms'_spins": 0.69, "shells_with_the_same_sign_of_a": "7 of 7", "same_strongest_shell": false, "mean_change_in_the_largest_principal_value_percent": 30}}, "host_crystal": {"space_group": "P6_3mc", "primitive_cell_Å": ["3.1839 0.0000 0.0000", "-1.5920 2.7574 0.0000", "0.0000 0.0000 5.1846"], "supercell_matrix": [[3, -1, 1], [-2, -3, 2], [1, -2, -2]], "nearest_image_Å": 12.6}, "run_times": ["a rough start in PBEsol or PBEsol+U, an HSE06 relaxation, and the couplings in HSE06 and then in the three other methods, and in PBEsol on a mesh, in VASP (157 atoms): 7,439 s on 32 vCPUs (AMD EPYC)."]}